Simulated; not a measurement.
{"formula": "HoMnO3", "space_group": "P6_3cm", "property": "the elastic constants, and the bulk, shear and Young's moduli, in HSE06+D3", "method": {"name": "small strains in HSE06, starting from the crystal as relaxed in HSE06+D3", "program": "dft", "run_in": "HSE06+D3", "as_run": ["The DFT code strained the relaxed crystal in HSE06+D3. Its stresses aren't corrected for its coarse k-mesh, since we make no such correction for a magnetic insulator."], "in_general": "The crystal is relaxed in HSE06, with D3 dispersion if its ground state is in HSE06+D3 or has layers, chains or molecules, and strained slightly along each independent direction, in its magnetic order. Each cell's atoms are relaxed on a coarse k-mesh, and r²SCAN's change of stress on a fine one corrects for that, except in magnetic, correlated or nearly gapless insulators. The moduli are Hill's means at 0 K. The DFT code relaxes the crystal and each strained cell's atoms, and gives the stresses. Our own scripts combine them and fit the constants.", "caveats": ["Our PAW files hold the 4f electrons of Ho in the core, as those of a trivalent ion, so its 4f moments and levels are left out unless a method treats that shell by name."]}, "notes": ["The DFT code strained the relaxed crystal in HSE06+D3. Its stresses aren't corrected for its coarse k-mesh, since we make no such correction for a magnetic insulator."], "structure": {"cell": {"a": 6.048, "c": 11.323}, "sites": [["Ho", "2a", 0, 0, 0], ["Ho", "4b", "1/3", "2/3", 0.046], ["Mn", "6c", 0.3337, 0, 0.2764], ["O", "2a", 0, 0, 0.2998], ["O", "4b", "1/3", "2/3", 0.2566], ["O", "6c", 0.305, 0, 0.1133], ["O", "6c", 0.361, 0, 0.4393]], "relaxed_in": "HSE06+D3", "starting_structure": "a measured one from the Crystallography Open Database"}, "values": {"bulk_modulus_in_HSE06+D3_in_GPa": 182, "shear_modulus_in_HSE06+D3_in_GPa": 83, "Young's_modulus_in_HSE06+D3_in_GPa": 217}, "notes_on_the_results": {"notes": ["Elastic constants in GPa (atoms relaxed under strains of about 1%, x along a and y in the plane of a and b, averaged over magnetic domains): C₁₁ = 249, C₁₂ = 125, C₁₃ = 140, C₃₃ = 362, C₄₄ = 110.", "A polycrystal, by Hill's mean: bulk modulus 182 GPa, shear modulus 83.4 GPa, Young's modulus 217 GPa, Poisson's ratio 0.30."], "on_the_method": {"caveats": ["Its ground state is ferrimagnetic by opposed spins, unequal in size or number, on sites that are all alike in the starting structure."]}}, "run_times": {"this_calculation": ["HSE06+D3 relaxation in a fixed cell for the elastic constants, 7 runs (30 atoms, 18 k-points, spin-polarised): from 8.1 min (3 steps) to 61 min (12 steps) on 16 vCPUs, summing to 4.2 h."]}}